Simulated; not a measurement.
{"formula": "CaAg2SiSe4", "space_group": "I222", "property": "point defect", "of": {"defect": "Ag vacancy"}, "method": {"name": "DD-RSH-CAM supercell at one k-point, with the atoms held where r²SCAN+rVV10 left them after a search in PBEsol, and corrected for its size", "program": "VASP 6.6.1, with our DFT code for the band gap and the permittivities, and pydefect 0.10.1 for the correction"}, "notes": ["Charges from +1 to −1 were calculated, in a supercell of 48 atoms whose images lie 10.4 Å apart. There, at one mean-value k-point, away from Γ, VASP relaxed seven defect structures with PBEsol, and then, with r²SCAN+rVV10, the best at each charge that the defect held. A relaxation stops, often at its first step in the second functional, once it is predicted to gain under 4 meV more in the first or 8 meV in the second, and that gain is counted. One that runs out of steps may have up to 50 meV left. The size correction (after Kumagai and Oba) uses a static permittivity of 11.0 to 18.7 by axis.", "A shallow level's depth isn't the hybrid's own, since the model takes its mass and permittivity from the study in r²SCAN.", "The remaining notes are on the crystal's structure and ground state.", "r²SCAN+rVV10 puts Cu's and Ag's filled d levels too high, so such a compound's gap is typically 0.6 to 1.1 eV too narrow, and can close."], "caution": "Some of these results are doubtful; see the notes after them.", "values": {"host_band_gap_eV": 1.23, "stable_charges": [0, -1], "transition_levels": [{"charges": "0/-1", "above_valence_band_eV": 0.02, "below_conduction_band_eV": 1.21, "kind": "shallow acceptor"}]}, "structure": {"cell": {"a": 7.099, "b": 7.331, "c": 7.322}, "sites": [["Ag", "4g", 0, 0.2983, 0], ["Ca", "2b", 0.5, 0, 0], ["Si", "2c", 0, 0, 0.5], ["Se", "8k", 0.1851, 0.1773, 0.318]], "relaxed_in": "r²SCAN+rVV10", "starting_structure": "a calculated one, made by putting other elements into a structure from the Materials Project or the Crystallography Open Database and relaxing it with the learned potential PET-OMat"}, "ground_state": {"method": "r²SCAN+rVV10", "program": "our DFT code", "energy_above_hull_meV_per_atom": 42, "magnetic_order": "none"}, "notes_on_the_results": {"notes": ["VASP then ran DD-RSH-CAM on two of the defect's structures and on the perfect cell, with the atoms held. Those are the states that were stable in r²SCAN or might become so, and the hybrid hasn't tested any other charge. The valence-band top is the perfect cell's highest level, moved by r²SCAN's step from its k-point to the true top, and the gap of 1.2 eV is DD-RSH-CAM's by our DFT code. DD-RSH-CAM's share of exact exchange falls from 100% at short range to 14% at long range, which is the inverse of the crystal's electronic permittivity, and is half way between at 0.4 Å.", "As the Fermi level rises through the gap, the defect's charge goes from 0 to −1. (0/−1) is shallow: no deeper state of its hole was found, and a hydrogen-like model with a calculated band mass of 0.32 free-electron masses binds it by roughly 0.02 eV. No positive state was found to be stable in the gap.", "Counting from the valence-band top, the study from r²SCAN+rVV10's energies, in HSE06's gap of 0.8 eV, has (0/−1) shallow, about 0.02 eV from the valence-band top by a hydrogen-like model.", "At a charge of −1, its 4 nearest Se (at first 2.61 to 2.82 Å away) move about 0.1 Å inwards, and its nearest Ag (at first 2.96 Å away) moves about 0.1 Å outwards.", "In DD-RSH-CAM some of the charge is in a band at a charge of 0, so that state is left out.", "These further numbers aren't settled. A state at a charge of 0 isn't counted, since some of the charge is in a band. If it is counted, then by DD-RSH-CAM's own states, at 0 and −1, (0/−1) lies 0.52 eV inside the valence band. The energy of so spread a hole depends on the cell. At its one k-point, the perfect crystal's highest filled level lies 0.74 eV below the valence-band top, and the hole gains up to 0.25 eV by exchange with itself."], "on_the_method": {"known_error": "This sort of defect wasn't checked systematically, but donors' levels deeper than 0.1 eV were 0.4 eV from measured ones on average, and anion vacancies' 0.2 eV."}}, "run_times": {"this_property": ["Our DFT code, r²SCAN DFPT permittivity and Born charges with their ground state (8 atoms, 108 k-points, 500-point k-mesh for the density and further k-points of its own for the field's response): 6.2 min on 4 vCPUs (Intel Xeon Platinum 8259CL).", "Our DFT code, RPA@r²SCAN dielectric matrix at one q-point with its ground state (8 atoms, 4 k-points, 795 empty bands, 150 eV screening cutoff): 24 s on 16 vCPUs (AMD EPYC).", "Our DFT code, DD-RSH-CAM single point (8 atoms, 96 k-points): 32 min on 16 vCPUs (AMD EPYC).", "Our DFT code, r²SCAN single point, 2 runs (8 atoms): 9 s (4×4×4 k-mesh) and 13 s (192 k-points) on 4 vCPUs (AMD EPYC).", "Our DFT code, r²SCAN single point with band energies, 2 runs (8 atoms, 108 k-points): 13 s (bands at 8 k-points) and 32 s (bands at 102 k-points) on 4 vCPUs (AMD EPYC).", "Our DFT code, HSE06 single point, 2 runs (8 atoms, 96 k-points): 8.1 to 8.9 min each on 16 vCPUs.", "Our DFT code, r²SCAN single point with band energies (8 atoms, 108 k-points, bands at 4 k-points): 13 s on 4 vCPUs (AMD EPYC).", "Our DFT code, r²SCAN DFPT Γ-point phonons, permittivity and Born charges with their ground state (8 atoms, 108 k-points, 500-point k-mesh for the density and further k-points of its own for the field's response): 3.3 min on 4 vCPUs (AMD EPYC 9R45).", "pydefect, finite-size charge corrections, 7 runs: 2 to 3 s each on 4 vCPUs, summing to 15 s.", "Its runs, timed or not, include those on the perfect crystal, and the semilocal search for the defect's structures."]}}